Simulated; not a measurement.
{"formula": "RbNa5Be8O11", "space_group": "P-1", "property": "spin–orbit splittings at the band edges", "method": {"name": "r²SCAN with spin–orbit coupling", "program": "dft", "known_error": "In our tests on 11 semiconductors with no atom heavier than tellurium, r²SCAN's split-off energies were typically 5% under the measured ones (in Carrier and Wei, arXiv:cond-mat/0403409), while its gaps are usually too narrow, and its spin splittings have had only one test against measurement (Sakano et al., arXiv:1205.3005)."}, "notes": ["The bands, and so the gap, were made self-consistent with spin–orbit coupling, with no atom moved.", "The crystal has an inversion, which with time reversal keeps every level twofold, so no band's spins are split.", "Coordinates of k are in the reciprocal axes of the conventional cell.", "The remaining notes are on the crystal's structure and ground state.", "The gap in r²SCAN is typically 20 to 30% too narrow, by our tests."], "values": {"r²SCAN_gap_without_the_coupling_eV": 4.5, "r²SCAN_gap_with_the_coupling_eV": 4.5, "valence_top_at": "near k = (0.33, 0.5, −0.17)", "conduction_bottom_at": "Γ", "valence_spin_splitting_meV": 0, "valence_spin_splitting_coefficient_α_eV_Å": 0, "conduction_spin_splitting_meV": 0, "conduction_spin_splitting_coefficient_α_eV_Å": 0}, "structure": {"cell": {"a": 6.422, "b": 9.436, "c": 10.577, "alpha": 64.39, "beta": 89.39, "gamma": 70.19}, "sites": [["Rb", "2i", 0.2474, 0.265, 0.438], ["Na", "2i", 0.0899, 0.8636, 0.644], ["Na", "2i", 0.1283, 0.3601, 0.1278], ["Na", "2i", 0.2467, 0.0551, 0.0178], ["Na", "2i", 0.2512, 0.5552, 0.5273], ["Na", "2i", 0.262, 0.7663, 0.9619], ["Be", "2i", 0.0393, 0.1569, 0.7159], ["Be", "2i", 0.095, 0.6556, 0.2014], ["Be", "2i", 0.2155, 0.3914, 0.8532], ["Be", "2i", 0.2759, 0.8876, 0.3496], ["Be", "2i", 0.3331, 0.2182, 0.7409], ["Be", "2i", 0.3865, 0.7146, 0.2276], ["Be", "2i", 0.4455, 0.5882, 0.7746], ["Be", "2i", 0.4942, 0.9073, 0.7544], ["O", "2i", 0.0168, 0.3524, 0.9276], ["O", "2i", 0.0689, 0.8556, 0.4135], ["O", "2i", 0.0705, 0.3473, 0.678], ["O", "2i", 0.1249, 0.8419, 0.1644], ["O", "2i", 0.2132, 0.5732, 0.7811], ["O", "2i", 0.2875, 0.065, 0.2884], ["O", "2i", 0.304, 0.0403, 0.78], ["O", "2i", 0.3621, 0.5392, 0.2558], ["O", "2i", 0.4341, 0.2353, 0.8762], ["O", "2i", 0.4687, 0.7415, 0.7812], ["O", "2i", 0.4842, 0.7315, 0.3614]], "relaxed_in": "r²SCAN", "starting_structure": "a measured one from the Crystallography Open Database"}, "ground_state": {"method": "r²SCAN", "program": "dft", "energy_above_hull_meV_per_atom": 0, "magnetic_order": "none"}, "notes_on_the_results": {"notes": ["Without the coupling, neither edge is a threefold level that lies clear of the other bands, so no split-off energy is given."]}, "run_times": {"this_property": ["r²SCAN+SOC single point with band energies (50 atoms, 24 k-points, with a search for the band edges over many further k-points): 36 s on 16 vCPUs (AMD EPYC)."]}}